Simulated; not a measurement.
{"property": "core-level binding energies and their shifts (XPS)", "surface": "bare Cu(111)", "species": "SiHCl3 (trichlorosilane), after a reaction on the surface. It is split into Cl2HSi (bonded to the surface's Cu) and Cl (bonded to the surface's Cu). Within the adsorbate 1 Si–Cl bond opened.", "structure_from": "r²SCAN+rVV10 in our DFT code relaxed it, after a search with a learned potential. That search was for the whole adsorbate and met this product on the way, so other products may lie lower, and the barrier to it wasn't calculated. In that functional it lies at -1.31 eV from the clean slab and the free adsorbate.", "series": ["Core levels of the products of the adsorption of the chlorosilanes on bare Cu(111), changing the number of Cl", "Core levels of the products of the adsorption of SiHCl3 on the close-packed faces of bare metals, changing the metal", "Core levels of the products of the adsorption of SiHCl3 on the metals, nitrides and oxides that meet in selective deposition, changing the surface"], "slab": "The slab was cut from the bulk crystal, with 4 atomic layers. The lowest 2 are held at the bulk's places. Here its cell has 64 Cu, Si, H and 3 Cl in all, on 0.88 nm², which makes 1.14 of the added species per nm².", "definition": "A binding energy is the energy that takes one electron out of that atom's core shell, with the other electrons relaxed and the nuclei held, as in the main line of an X-ray photoelectron spectrum (XPS). It counts from the Fermi level. For a shift from a gas, the clean face's work function is added. A shift is this line less the other, so that a positive one is a higher binding energy. Its initial-state part is the change in the depth of the shell's Kohn–Sham level without a hole, and its final-state part is the rest, which is negative where the hole is better screened. Satellites, multiplets and vibrations are left out.", "method": "Plane-wave PAW DFT in VASP 6.6.1, in r²SCAN, RPBE and PBEsol, all on that one structure, with a cutoff of 450 eV, real-space projectors, Gaussian smearing of 0.15 eV, a shifted 4×4 mesh, and the Coulomb kernel cut off across the vacuum. The PAW files are Cu, Si_GW, H and Cl_GW. Each energy is the difference of two self-consistent total energies, with and without the hole (ΔSCF). The hole is spherical and has no spin, and the rest of the core is frozen. The runs have no spin. The electron goes to the Fermi level. Our own classical correction, for a charge and its mirror image with the calculated dipole, takes out the repulsion of the hole's periodic images. Charges are Bader's, from critic2, and count the hole's own. They're only a rough guide to a shift, since a hole makes its atom's basin swell, and the border between two atoms of one element moves easily. So a species' gain of Bader electrons overstates what the hole draws from the slab, most of all where its atom is bonded to the surface. A bond here is a distance within about 0.4 Å of the sum of two covalent radii. For H that is 0.3 Å, so a line's fragment may be named without an H that bridges to the surface.", "scale": "The calculation gives only differences, so each functional is made to match one measured line of each element, which no shift depends on: Si 2p3/2 at 107.1 eV in SiH4 gas (our estimate from the 107.3 eV that Ozaki et al., 2016 give for Si 2p, which we take for the doublet's centre); Cl 2p3/2 at 207.39 eV in HCl gas (as given by Beach, 1985); Cu 2p3/2 at 932.7 eV from the Fermi level in copper (as given by the X-Ray Data Booklet).", "known_errors": "Our lab check was on faces of metals, clean and with atoms or small molecules. r²SCAN missed 19 measured shifts of the substrate's own top atoms by 0.07 eV on average, or 20% of their mean size (RPBE by 0.06 eV and PBEsol by 0.06 eV), and by 0.1 at most, and had the right sign in 15 of the 15 of 0.2 eV or more. It missed 34 binding energies by 0.20 eV on average, or 0.05% (RPBE by 0.26 eV and PBEsol by 0.27 eV), and by 0.7 at most. In a change of those from one species or surface to another it missed by 0.29 eV, or 23% of the changes' mean size. That met our own marks. It had no case like this one, with such a species on this sort of substrate, so these values' errors may be larger. On the molecules by which we chose the PAW files, r²SCAN's shifts differed on average from those of all-electron PySCF, whose whole core relaxes, by 0.18 eV for Si (7%; 6 molecules; 0.11 eV in the final-state part alone), 0.09 eV for Cl (3%; 7 molecules; 0.03 eV in the final-state part alone) and 0.09 eV for Cu (16%; 3 molecules; 0.10 eV in the final-state part alone). In tests on Al, Cu or Ru, a line moved by 0.02 eV on average and 0.07 at most with the holes twice as far apart, at the same coverage (6 holes, in PBEsol); by 0.01 eV on average and 0.02 at most with a finer k-mesh (6 holes, in PBEsol); by 0.04 eV on average and 0.14 at most with a cutoff of 600 eV and exact projectors (6 holes, in r²SCAN). At the top of a tall species the holes' distance moved one by 0.11 eV. No thicker slab of a metal was tested. No shift of a surface species from a free molecule was checked against measurements, and such a one also has the error of the face's vacuum level. The lines are for this coverage, and include the field of the species in the other cells. In three PBEsol tests outside metals, a quarter of the coverage moved a line by 0.14 to 0.37 eV, or 14 to 27% of the species' change to the vacuum level. A line also depends on its structure: bonds 0.02 Å shorter moved one molecule's Hf 4f by 0.22 eV.", "substrate": {"about": "Its own lines are of a hole in a supercell of 64 atoms of the bulk crystal, at the slab's calculated lattice. The scales' crystals have lattices of their own, so even a pure metal's line can differ a little from the one that sets its scale.", "binding_energy_eV": {"Cu 2p3/2": {"r²SCAN": 932.8, "RPBE": 932.81, "PBEsol": 932.81}}, "clean_face's_work_function_eV": {"r²SCAN": 4.85, "RPBE": 4.61, "PBEsol": 4.92}, "work_function_with_the_species_in_r²SCAN_eV": 5.18}, "lines": [{"line": "Si 2p3/2", "atom": "Si1", "which_is": "Si in Cl2HSi, bonded to H and 2 Cl, and to 3 Cu of the surface", "atoms_like_it_with_itself": 1, "bond_lengths_ang": {"H": [1.6], "Cl": [2.06, 2.09], "surface Cu": [2.27, 2.36, 2.83]}, "height_over_the_clean_face's_outermost_heavy_atom_ang": 1.9, "binding_energy_eV": {"r²SCAN": 100.83, "RPBE": 100.8, "PBEsol": 100.83}, "shifts": [{"from": "free SiHCl3's Si bonded to H and 3 Cl", "eV": {"r²SCAN": -3.86, "RPBE": -3.91, "PBEsol": -3.63}, "initial-state_part_in_r²SCAN_eV": -0.62, "final-state_part_in_r²SCAN_eV": -3.24}], "in_r²SCAN": {"bader_charge_without_and_with_the_hole_e": [1.91, 1.06], "species'_gain_of_bader_electrons_with_the_hole": 1.03, "correction_for_the_hole's_images_already_included_eV": -0.01}}, {"line": "Cl 2p3/2", "atom": "Cl2", "which_is": "Cl, bonded to 3 Cu of the surface", "atoms_like_it_with_itself": 1, "bond_lengths_ang": {"surface Cu": [2.34, 2.38, 2.39]}, "height_over_the_clean_face's_outermost_heavy_atom_ang": 1.9, "binding_energy_eV": {"r²SCAN": 198.22, "RPBE": 198.29, "PBEsol": 198.3}, "shifts": [{"from": "free SiHCl3's Cl bonded to Si", "eV": {"r²SCAN": -3.53, "RPBE": -3.61, "PBEsol": -3.37}, "initial-state_part_in_r²SCAN_eV": -0.18, "final-state_part_in_r²SCAN_eV": -3.35}], "in_r²SCAN": {"bader_charge_without_and_with_the_hole_e": [-0.54, -0.03], "species'_gain_of_bader_electrons_with_the_hole": 0.56, "correction_for_the_hole's_images_already_included_eV": -0.01}}, {"line": "Cl 2p3/2", "atom": "Cl3", "which_is": "Cl in Cl2HSi, bonded to Si", "atoms_like_it_with_itself": 2, "bond_lengths_ang": {"Si": [2.06]}, "height_over_the_clean_face's_outermost_heavy_atom_ang": 3.4, "binding_energy_eV": {"r²SCAN": 198.98, "RPBE": 198.98, "PBEsol": 198.94}, "shifts": [{"from": "free SiHCl3's Cl bonded to Si", "eV": {"r²SCAN": -2.77, "RPBE": -2.92, "PBEsol": -2.72}, "initial-state_part_in_r²SCAN_eV": -0.28, "final-state_part_in_r²SCAN_eV": -2.49}], "in_r²SCAN": {"bader_charge_without_and_with_the_hole_e": [-0.74, -0.06], "species'_gain_of_bader_electrons_with_the_hole": 0.68, "range_of_the_like_atoms'_initial-state_shifts_from_this_one_eV": [0.0, 0.12], "correction_for_the_hole's_images_already_included_eV": -0.09}}, {"line": "Cu 2p3/2", "atom": "Cu4", "which_is": "surface Cu bonded to H and 9 Cu, and to Si of the species", "atoms_like_it_with_itself": 1, "bond_lengths_ang": {"H": [1.71], "Cu": "2.46 to 2.58", "species Si": [2.36]}, "height_over_the_clean_face's_outermost_heavy_atom_ang": 0.1, "binding_energy_eV": {"r²SCAN": 933.1, "RPBE": 933.11, "PBEsol": 933.12}, "shifts": [{"from": "the substrate's own line", "eV": {"r²SCAN": 0.3, "RPBE": 0.3, "PBEsol": 0.31}, "initial-state_part_in_r²SCAN_eV": 0.41, "final-state_part_in_r²SCAN_eV": -0.11}], "in_r²SCAN": {"bader_charge_without_and_with_the_hole_e": [0.04, 0.56], "correction_for_the_hole's_images_already_included_eV": 0.0}}, {"line": "Cu 2p3/2", "atom": "Cu5", "which_is": "surface Cu bonded to 9 Cu, and to Cl of the species", "atoms_like_it_with_itself": 3, "bond_lengths_ang": {"Cu": "2.50 to 2.58", "species Cl": [2.39]}, "height_over_the_clean_face's_outermost_heavy_atom_ang": 0.0, "binding_energy_eV": {"r²SCAN": 932.56, "RPBE": 932.57, "PBEsol": 932.57}, "shifts": [{"from": "the substrate's own line", "eV": {"r²SCAN": -0.24, "RPBE": -0.24, "PBEsol": -0.24}, "initial-state_part_in_r²SCAN_eV": -0.34, "final-state_part_in_r²SCAN_eV": 0.1}], "in_r²SCAN": {"bader_charge_without_and_with_the_hole_e": [0.13, 0.63], "range_of_the_like_atoms'_initial-state_shifts_from_this_one_eV": [-0.03, 0.05], "correction_for_the_hole's_images_already_included_eV": 0.0}}, {"line": "Cu 2p3/2", "atom": "Cu6", "which_is": "surface Cu bonded to 9 Cu, and to Si of the species", "atoms_like_it_with_itself": 1, "bond_lengths_ang": {"Cu": "2.49 to 2.58", "species Si": [2.83]}, "height_over_the_clean_face's_outermost_heavy_atom_ang": 0.0, "binding_energy_eV": {"r²SCAN": 932.61, "RPBE": 932.61, "PBEsol": 932.6}, "shifts": [{"from": "the substrate's own line", "eV": {"r²SCAN": -0.19, "RPBE": -0.2, "PBEsol": -0.21}, "initial-state_part_in_r²SCAN_eV": -0.33, "final-state_part_in_r²SCAN_eV": 0.14}], "in_r²SCAN": {"bader_charge_without_and_with_the_hole_e": [0.06, 0.56], "correction_for_the_hole's_images_already_included_eV": 0.0}}, {"line": "Cu 2p3/2", "atom": "Cu7", "which_is": "surface Cu bonded to 9 Cu, and to Si of the species", "atoms_like_it_with_itself": 1, "bond_lengths_ang": {"Cu": "2.47 to 2.57", "species Si": [2.27]}, "height_over_the_clean_face's_outermost_heavy_atom_ang": 0.0, "binding_energy_eV": {"r²SCAN": 933.11, "RPBE": 933.11, "PBEsol": 933.11}, "shifts": [{"from": "the substrate's own line", "eV": {"r²SCAN": 0.31, "RPBE": 0.3, "PBEsol": 0.3}, "initial-state_part_in_r²SCAN_eV": 0.44, "final-state_part_in_r²SCAN_eV": -0.13}], "in_r²SCAN": {"bader_charge_without_and_with_the_hole_e": [-0.13, 0.4], "correction_for_the_hole's_images_already_included_eV": 0.0}}], "agreement_of_the_functionals": {"shifts_whose_sign_they_agree_on": 7, "shifts_whose_sign_they_disagree_on": 0, "their_mean_span": "0.11 eV, or 7% of the shifts' mean size"}, "clean_face's_top_atoms'_binding_energies_in_r²SCAN_eV": ["Cu bonded to 9 Cu, 0.0 Å deep: 932.48", "Cu bonded to 12 Cu, 2.0 Å deep: 932.77"], "structure": {"about": "In Å, with z along the outward normal. The atoms with lines are numbered, and the rest of the species and the slab's nearest atoms follow.", "cell_ang": [[10.07, 0.0, 0.0], [-5.035, 8.721, 0.0], [0.0, 0.0, 20.0]], "atoms": ["Si1 0.00 0.00 0.00", "Cl2 -3.04 -2.53 -0.05", "Cl3 1.05 -1.08 1.42", "Cu4 0.83 1.16 -1.87", "Cu5 -1.71 -3.26 -1.90", "Cu6 -1.75 1.13 -1.91", "Cu7 -0.45 -1.06 -1.95", "H 0.93 1.29 -0.16", "Cl -1.60 0.87 1.02", "Cu -4.29 -3.26 -1.90", "Cu -3.01 -1.04 -1.90", "Cu 2.06 3.30 -1.98", "Cu -0.48 -2.51 -3.96", "Cu -1.73 -0.34 -3.96", "Cu -2.97 1.84 -3.97", "Cu 0.80 -0.32 -3.99", "Cu 3.33 1.13 -1.97", "Cu -0.46 -5.42 -1.95", "Cu -3.00 3.31 -1.95", "Cu 0.79 -3.25 -1.95", "Cu -1.72 -4.68 -3.97", "Cu 2.05 -1.08 -1.95", "Cu -4.26 1.13 -1.96", "Cu -0.45 1.83 -3.95", "Cu 2.04 1.84 -3.97", "Cu -0.49 3.32 -1.97", "Cu -2.98 -2.51 -3.95", "Cu 4.53 -1.04 -1.96", "Cu 2.05 -2.51 -3.99", "Cu 5.84 -0.34 -3.96", "Cu -1.73 4.02 -3.99", "Cu 0.80 4.04 -3.96", "Cu -4.24 4.03 -3.98"]}, "run_times": ["the ground state of a slab in VASP, in PBEsol and then RPBE and then r²SCAN (69 atoms): 1,282 s on 16 vCPUs (AMD EPYC).", "a core hole of a slab in VASP, in PBEsol and then RPBE and then r²SCAN, 7 runs (69 atoms): 1,148 to 2,210 s each on 16 vCPUs (AMD EPYC, Intel Xeon)."]}